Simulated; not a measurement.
{"formula": "Mn2Sb3Te", "space_group": "Pm", "property": "Mössbauer parameters", "of": {"nucleus": "121Sb"}, "method": {"name": "r²SCAN", "program": "dft", "known_error": "In our tests its isomer shifts missed 16 measured ones by 0.5 mm/s on average, and its quadrupole couplings missed 83 measured ones of various elements, three of them Sb's, by 10% in the median."}, "notes": ["The parameters are for atoms at rest. Velocities are for the γ ray of 37.13 keV. The coupling is eQVzz, for the ground level's tabulated quadrupole moment Q of −543 mb (Stone, IAEA, INDC(NDS)-0833, 2021). A site's number counts its element's sites in the structure's order.", "The hyperfine field rests on the calculated magnetic order, leaves out its orbital and dipolar parts, and isn't given as a value. At Sb in Pd₂MnSb it was 15% too large (Phys. Rev. C 13, OSTI 7362589).", "The isomer shift is against InSb, from the density at the nucleus by a straight line that is fitted to the measured shifts of 16 sites. In our tests that line put InSb itself at +0.47 mm/s, and not at zero. How well it ranks similar crystals hasn't been tested.", "Spin–orbit coupling is left out, which can move the gradients at and beside Sb and Te. In our tests it moved some heavy elements' by next to nothing, and Bi's in Bi₂Se₃ by over half.", "The gradients are those of the magnetic state, whose order, uneven filling of the orbitals or slight distortion can give a site a gradient or an asymmetry that the structure's symmetry forbids.", "The remaining notes are on the crystal's structure and ground state.", "r²SCAN can give a metal moments that are too large, or that the real one lacks, and can choose the wrong order.", "r²SCAN's large moments on Mn made several metals' volumes over 5% too large in our tests."], "caution": "The crystal's structure or ground state is in some doubt; see the notes after the results.", "structure": {"cell": {"a": 5.606, "b": 3.991, "c": 6.818, "beta": 89.47}, "sites": [["Mn", "1a", 0, 0, 0], ["Mn", "1b", 0.4921, 0.5, 0.4935], ["Sb", "1a", 0.1906, 0, 0.6275], ["Sb", "1a", 0.7976, 0, 0.3691], ["Sb", "1b", 0.7086, 0.5, 0.8543], ["Te", "1b", 0.3039, 0.5, 0.1232]], "relaxed_in": "r²SCAN", "starting_structure": "a calculated one from the Open Quantum Materials Database"}, "values": {"sites": {"Sb1": {"isomer_shift_mm_per_s": -0.62, "quadrupole_coupling_mm_per_s": -6.94, "Vzz_1e21_V_per_m2": 15.8, "asymmetry": 0.74, "Vzz_axis": "towards a neighbouring Sb", "contact_hyperfine_field_T": null}, "Sb2": {"isomer_shift_mm_per_s": -0.96, "quadrupole_coupling_mm_per_s": -6.91, "Vzz_1e21_V_per_m2": 15.8, "asymmetry": 0.53, "Vzz_axis": "towards a neighbouring Sb", "contact_hyperfine_field_T": null}, "Sb3": {"isomer_shift_mm_per_s": -1.93, "quadrupole_coupling_mm_per_s": -15.69, "Vzz_1e21_V_per_m2": 35.8, "asymmetry": 0.15, "Vzz_axis": "towards a neighbouring Te", "contact_hyperfine_field_T": null}}, "mean_isomer_shift_mm_per_s": -1.17}, "ground_state": {"method": "r²SCAN", "program": "dft", "energy_above_hull_meV_per_atom": 105, "magnetic_order": "antiferromagnetic", "kind_of_order_is_decided_in_this_method": false}, "notes_on_the_results": {"notes": ["At Sb1 the calculation gives a contact hyperfine field of size 11.8 T.", "At Sb2 the calculation gives a contact hyperfine field of size 27.2 T.", "At Sb3 the calculation gives a contact hyperfine field of size 51.9 T.", "By Löwdin's projections, Sb1's valence shell holds 1.76 s and 3.62 p electrons, of which the p orbital along the axis of Vzz holds 1.04 electrons, and the two across it 1.29 each on average; Sb2's valence shell holds 1.78 s and 3.57 p electrons, of which the p orbital along the axis of Vzz holds 1.03 electrons, and the two across it 1.27 each on average; Sb3's valence shell holds 1.83 s and 3.44 p electrons, of which the p orbital along the axis of Vzz holds 0.89 electrons, and the two across it 1.28 each on average. These counts move charge from anions to cations, so they compare only between sites with like neighbours, and to about 0.03 electron. In our tests such counts followed large changes of a gradient, but not always those of about 10%. In a few test crystals an s electron was worth about −19 mm/s of shift, and a p electron +1.", "The remaining notes are on the crystal's structure and ground state.", "The magnetic order is undecided, since the lowest states are too close to rank with confidence."]}, "run_times": {"this_property": ["r²SCAN single point with electric field gradients, 2 runs (12 atoms, spin-polarised): 64 s (324 k-points) and 99 s (616 k-points) on 16 vCPUs (AMD EPYC).", "r²SCAN single point (12 atoms, 288 k-points, spin-polarised): 63 s on 16 vCPUs (AMD EPYC).", "Together these used 60 vCPU-minutes."]}}